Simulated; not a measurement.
{"formula": "Rb4BrClF2", "space_group": "Imma", "property": "effective masses", "method": {"name": "r²SCAN+rVV10 without spin–orbit coupling or phonons, as the bare bands' conductivity masses, averaged over each edge's carriers at 300 K", "program": "The DFT code and BoltzTraP2 26.3.1", "known_error": "We have no test on bands as narrow as its holes', whose masses depend strongly on the functional, and whose real carriers often hop as small polarons, while in our tests the electrons' masses of 12 semiconductors were 8% off HSE06's."}, "notes": ["A carrier's mass is the harmonic mean over directions.", "The distance to the next band is the least at one k-point, among the states within 0.1 eV of the edge.", "Values are capped at 50 mₑ. A heavier mass is only rough, and the interpolation's noise can make it far too light.", "The remaining notes are on the crystal's structure and ground state.", "The gap of a halide in r²SCAN+rVV10 is typically 25 to 35% too narrow, by our tests."], "structure": {"cell": {"a": 8.641, "b": 8.67, "c": 12.242}, "sites": [["Rb", "8h", 0, 0.0358, 0.7361], ["Rb", "8i", 0.2228, 0.25, 0.5177], ["Br", "4c", 0.25, 0.25, 0.25], ["Cl", "4a", 0, 0, 0], ["F", "4b", 0, 0, 0.5], ["F", "4d", 0.25, 0.25, 0.75]], "relaxed_in": "r²SCAN+rVV10", "starting_structure": "a calculated one from the Alexandria database"}, "values": {"electron_mass_mₑ": 0.44, "electron_masses_by_direction_mₑ": {"along b": 0.43, "along c": 0.44, "along a": 0.44}, "electron_density_of_states_mass_mₑ": 0.43, "effective_density_of_conduction_states_at_300_K_per_cm3": 7.1e+18, "conduction_bottom_at": "Γ", "distance_to_the_next_conduction_band_eV": 1.11, "hole_mass_mₑ": 3.5, "hole_masses_by_direction_mₑ": {"along a": 1.2, "along b": "over 50", "along c": "over 50"}, "hole_density_of_states_mass_mₑ": 6.4, "effective_density_of_valence_states_at_300_K_per_cm3": 4e+20, "valence_top_at": "Γ", "distance_to_the_next_valence_band_eV": 0.1}, "ground_state": {"method": "r²SCAN+rVV10", "program": "dft", "energy_above_hull_meV_per_atom": 49, "magnetic_order": "none"}, "notes_on_the_results": {"notes": ["Holes, whose edge lies at Γ: 1.21 mₑ along a, 58 along b and 110 along c, with a harmonic mean of 3.51. Their density-of-states mass, with all bands and valleys, is 6.37 mₑ. At the edge's own wavevector, the next band lies 0.18 eV lower. Among the states within 0.1 eV of the edge, that vertical distance falls to about 0.10 eV."]}, "run_times": {"this_property": ["r²SCAN+rVV10 single point with band energies, 6 runs (16 atoms, 3×3×3 k-mesh): from 7 s (bands at 27 k-points) to 41 s (bands at 320 k-points) on 16 vCPUs (Intel Xeon), summing to 2.2 min.", "BoltzTraP2, band interpolation and Boltzmann transport (16 atoms, 7 bands, 325 irreducible k-points): 7 s on 4 vCPUs (AMD EPYC).", "Together these used 36 vCPU-minutes."]}}